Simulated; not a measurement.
{"formula": "SrAgSb", "space_group": "P6_3/mmc", "property": "effective masses", "method": {"name": "r²SCAN+rVV10 without spin–orbit coupling or phonons, as the bare bands' conductivity masses, averaged over each edge's carriers at 300 K", "program": "The DFT code and BoltzTraP2 26.3.1", "known_error": "In our tests against HSE06 with spin–orbit coupling, r²SCAN's mean masses were 8% off for the electrons of 12 semiconductors and 13% off for the holes of nine, which were mostly too light."}, "notes": ["A carrier's mass is the harmonic mean over directions.", "The distance to the next band is the least at one k-point, among the states within 0.1 eV of the edge.", "Spin–orbit coupling on its heavy atoms can change the masses markedly.", "Spin–orbit coupling splits a degenerate valence top, and can make the holes' density-of-states mass lighter.", "The remaining notes are on the crystal's structure and ground state.", "With spin–orbit coupling a gap in r²SCAN+rVV10 is usually too narrow, so it needn't be nearer the real one than the gap without."], "caution": "The crystal's structure or ground state is in some doubt; see the notes after the results.", "structure": {"cell": {"a": 4.762, "c": 8.556}, "sites": [["Sr", "2a", 0, 0, 0], ["Ag", "2c", "1/3", "2/3", 0.25], ["Sb", "2d", "1/3", "2/3", 0.75]], "relaxed_in": "r²SCAN+rVV10", "starting_structure": "a calculated one from the Open Quantum Materials Database"}, "values": {"electron_mass_mₑ": 0.28, "electron_masses_by_direction_mₑ": {"in the ab plane": 0.2, "along c": 1.1}, "electron_density_of_states_mass_mₑ": 1.0, "effective_density_of_conduction_states_at_300_K_per_cm3": 2.5e+19, "conduction_bottom_at": "M", "distance_to_the_next_conduction_band_eV": 0.38, "hole_mass_mₑ": 0.15, "hole_masses_by_direction_mₑ": {"in the ab plane": 0.11, "along c": 0.59}, "hole_density_of_states_mass_mₑ": 0.28, "effective_density_of_valence_states_at_300_K_per_cm3": 3.8e+18, "valence_top_at": "Γ", "distance_to_the_next_valence_band_eV": 0.0}, "ground_state": {"method": "r²SCAN+rVV10", "program": "dft", "energy_above_hull_meV_per_atom": 0, "magnetic_order": "none"}, "notes_on_the_results": {"notes": ["Two bands meet at the valence top.", "The remaining notes are on the crystal's structure and ground state.", "Learned potentials relaxed some other structures of this formula and put them higher, and DFT didn't calculate them, so one may still be lower.", "In r²SCAN+rVV10, a gap as narrow as this crystal's is often half the real one, or less."]}, "run_times": {"this_property": ["r²SCAN+rVV10 single point with band energies, 2 runs (6 atoms, 196 k-points): 9 s (bands at 36 k-points) and 16 s (bands at 136 k-points) on 4 vCPUs (AMD EPYC).", "r²SCAN+rVV10 single point with band energies, 4 runs (6 atoms, 196 k-points): from 5 s (bands at 221 k-points) to 9 s (bands at 320 k-points) on 16 vCPUs (AMD EPYC), summing to 25 s.", "BoltzTraP2, band interpolation and Boltzmann transport (6 atoms, 4 bands, 598 irreducible k-points): 25 s on 4 vCPUs (Intel Xeon).", "Together these used 10 vCPU-minutes."]}}